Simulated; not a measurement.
{"material": "amorphous B₀.₉Al₀.₁O₁.₅ on 4H-SiC", "family": "amorphous insulators on GaN and silicon carbide", "design": {"channel": "4H-SiC", "host": "B", "guest": "Al", "share": 0.1, "nitrogen": 0}, "what": "one periodic stack of amorphous B₀.₉Al₀.₁O₁.₅ and 4H-SiC(0001), with two interfaces", "formula": "Al5B45C120H24O87Si120", "method": "Quenched from the melt with the learned potential PET-MAD, and partly relaxed in r²SCAN with the channel's inner planes held. The barriers use this stack's line-up, HSE06 edges for the channel, and dielectric-dependent PBE0 edges for the vibrating glass. The channel is two mirrored halves, whose backs are capped with hydrogen and face each other across a gap.", "check_against_measurements": {"summary": "Barriers for holes were compared with 18 photoemission values from three groups, mostly of simple oxides on GaN. A change of insulator within one group's values was 0.63 eV off, against 1.03 eV for predicting no change, but among the metal oxides alone it was hardly better than predicting no change. Barriers for electrons failed the same check (1.6 eV off, no better than no change), and oxynitrides, the interface's own dipole and the other properties are unchecked.", "properties": {"barrier for holes": {"bar": "missed, with an error in a change of 0.63 eV, where 0.5 was allowed and predicting no change gives 1.03", "least_change_taken_as_resolved": "0.65 eV"}}, "failed": {"barrier for electrons": "an error in a change of 1.63 eV, against a bar of 0.50 and 1.60 for predicting no change"}}, "known_limit": "Against 12 measured cases on GaN and SiC, ten of this method's conduction edges were within about 0.8 eV, as often high as low. MgO's was about 3 eV too low, and that of an oxide of Al and Ti 1.5 eV too high. So a change in the barrier for electrons between insulators was no better than predicting none.", "caveats": ["By our own rule, a cell is partly crystallised if its cations' strongest Bragg peak is over half a perfect crystal's. Glassy ones have 0.15 to 0.4 of it, and some lie between.", "The hybrid's gaps of these glasses can miss those of real films by about 2 eV either way. Silica's is 9.9 eV against a measured 8.9 (Afanas'ev and Stesmans, 2000), and MgO's barriers on GaN are 2.3 eV for holes and 0.1 for electrons, against a measured 1.2 and 2.8 (Supardan and colleagues, 2019)."], "quench_ps": 13.8, "partly_crystallised": false, "strongest_bragg_peak_of_the_cations": 0.184, "barriers_ev": {"electrons": 3.571, "holes": 3.324}, "r2scan_gap_at_one_k_point_ev": 3.046, "largest_force_left_ev_angstrom": 0.206, "structure_from_learned_potential": {"lattice_angstrom": [[9.228, 5.328, 0.0], [-9.228, 5.328, 0.0], [0.0, 0.0, 48.431]], "sites_fractional": [["Si", 0.0009, 0.4988, 0.5647], ["Si", 0.165, 0.8356, 0.5666], ["Si", 0.0033, 0.0095, 0.5671], ["Si", 0.1703, 0.3403, 0.5627], ["Si", 0.3317, 0.6621, 0.5661], ["Si", 0.3366, 0.1717, 0.5649], ["Si", 0.4984, 0.494, 0.5646], ["Si", 0.668, 0.8288, 0.5661], ["Si", 0.4975, 0.9982, 0.567], ["Si", 0.6651, 0.3313, 0.567], ["Si", 0.8297, 0.6684, 0.5661], ["Si", 0.838, 0.1736, 0.565], ["C", 0.1669, 0.6685, 0.5536], ["C", 0.3327, 0.0011, 0.5535], ["C", 0.1689, 0.1704, 0.5524], ["C", 0.3378, 0.5031, 0.5511], ["C", 0.4998, 0.8318, 0.5546], ["C", 0.5035, 0.3326, 0.5517], ["C", 0.6638, 0.6632, 0.5521], ["C", 0.8332, 0.002, 0.554], ["C", 0.6656, 0.1656, 0.5538], ["C", 0.8326, 0.5006, 0.5541], ["C", 0.9988, 0.8374, 0.5541], ["C", 0.0017, 0.3356, 0.5507], ["Si", 0.1667, 0.667, 0.5141], ["Si", 0.3332, 0.0001, 0.5142], ["Si", 0.1668, 0.1668, 0.5136], ["Si", 0.3346, 0.501, 0.513], ["Si", 0.5, 0.8329, 0.5145], ["Si", 0.5011, 0.3332, 0.5134], ["Si", 0.6658, 0.6657, 0.5136], ["Si", 0.8334, 0.0003, 0.5143], ["Si", 0.666, 0.1664, 0.5143], ["Si", 0.8325, 0.4999, 0.5143], ["Si", 0.9997, 0.8344, 0.5144], ["Si", 0.0001, 0.3336, 0.5128], ["C", 0.1667, 0.5, 0.501], ["C", 0.3333, 0.8333, 0.501], ["C", 0.1667, 1.0, 0.501], ["C", 0.3333, 0.3333, 0.501], ["C", 0.5, 0.6667, 0.501], ["C", 0.5, 0.1667, 0.501], ["C", 0.6667, 0.5, 0.501], ["C", 0.8333, 0.8333, 0.501], ["C", 0.6667, 1.0, 0.501], ["C", 0.8333, 0.3333, 0.501], ["C", 0.0, 0.6667, 0.501], ["C", 0.0, 0.1667, 0.501], ["Si", 0.1667, 0.5, 0.4619], ["Si", 0.3333, 0.8333, 0.4619], ["Si", 0.1667, 1.0, 0.4619], ["Si", 0.3333, 0.3333, 0.4619], ["Si", 0.5, 0.6667, 0.4619], ["Si", 0.5, 0.1667, 0.4619], ["Si", 0.6667, 0.5, 0.4619], ["Si", 0.8333, 0.8333, 0.4619], ["Si", 0.6667, 1.0, 0.4619], ["Si", 0.8333, 0.3333, 0.4619], ["Si", 0.0, 0.6667, 0.4619], ["Si", 0.0, 0.1667, 0.4619], ["C", 0.1667, 0.6667, 0.4488], ["C", 0.3333, 0.0, 0.4488], ["C", 0.1667, 0.1667, 0.4488], ["C", 0.3333, 0.5, 0.4488], ["C", 0.5, 0.8333, 0.4488], ["C", 0.5, 0.3333, 0.4488], ["C", 0.6667, 0.6667, 0.4488], ["C", 0.8333, 0.0, 0.4488], ["C", 0.6667, 0.1667, 0.4488], ["C", 0.8333, 0.5, 0.4488], ["C", 0.0, 0.8333, 0.4488], ["C", 0.0, 0.3333, 0.4488], ["Si", 0.1667, 0.6667, 0.4099], ["Si", 0.3333, 0.0, 0.4099], ["Si", 0.1667, 0.1667, 0.4099], ["Si", 0.3333, 0.5, 0.4099], ["Si", 0.5, 0.8333, 0.4099], ["Si", 0.5, 0.3333, 0.4099], ["Si", 0.6667, 0.6667, 0.4099], ["Si", 0.8333, 0.0, 0.4099], ["Si", 0.6667, 0.1667, 0.4099], ["Si", 0.8333, 0.5, 0.4099], ["Si", 0.0, 0.8333, 0.4099], ["Si", 0.0, 0.3333, 0.4099], ["C", 1.0, 0.5, 0.397], ["C", 0.1667, 0.8333, 0.397], ["C", 0.0, 0.0, 0.397], ["C", 0.1667, 0.3333, 0.397], ["C", 0.3333, 0.6667, 0.397], ["C", 0.3333, 0.1667, 0.397], ["C", 0.5, 0.5, 0.397], ["C", 0.6667, 0.8333, 0.397], ["C", 0.5, 1.0, 0.397], ["C", 0.6667, 0.3333, 0.397], ["C", 0.8333, 0.6667, 0.397], ["C", 0.8333, 0.1667, 0.397], ["Si", 1.0, 0.5, 0.3579], ["Si", 0.1667, 0.8333, 0.3579], ["Si", 0.0, 0.0, 0.3579], ["Si", 0.1667, 0.3333, 0.3579], ["Si", 0.3333, 0.6667, 0.3579], ["Si", 0.3333, 0.1667, 0.3579], ["Si", 0.5, 0.5, 0.3579], ["Si", 0.6667, 0.8333, 0.3579], ["Si", 0.5, 1.0, 0.3579], ["Si", 0.6667, 0.3333, 0.3579], ["Si", 0.8333, 0.6667, 0.3579], ["Si", 0.8333, 0.1667, 0.3579], ["C", 0.1667, 0.6667, 0.3449], ["C", 0.3333, 0.0, 0.3449], ["C", 0.1667, 0.1667, 0.3449], ["C", 0.3333, 0.5, 0.3449], ["C", 0.5, 0.8333, 0.3449], ["C", 0.5, 0.3333, 0.3449], ["C", 0.6667, 0.6667, 0.3449], ["C", 0.8333, 0.0, 0.3449], ["C", 0.6667, 0.1667, 0.3449], ["C", 0.8333, 0.5, 0.3449], ["C", 0.0, 0.8333, 0.3449], ["C", 0.0, 0.3333, 0.3449], ["H", 0.1667, 0.6667, 0.3228], ["H", 0.3333, 0.0, 0.3228], ["H", 0.1667, 0.1667, 0.3228], ["H", 0.3333, 0.5, 0.3228], ["H", 0.5, 0.8333, 0.3228], ["H", 0.5, 0.3333, 0.3228], ["H", 0.6667, 0.6667, 0.3228], ["H", 0.8333, 0.0, 0.3228], ["H", 0.6667, 0.1667, 0.3228], ["H", 0.8333, 0.5, 0.3228], ["H", 0.0, 0.8333, 0.3228], ["H", 0.0, 0.3333, 0.3228], ["Si", 0.9949, 0.5008, 0.0014], ["Si", 0.1668, 0.8288, 0.9992], ["Si", 0.9929, 0.9974, 0.9993], ["Si", 0.1718, 0.3398, 0.0004], ["Si", 0.3272, 0.668, 0.0017], ["Si", 0.3245, 0.1628, 0.9964], ["Si", 0.4961, 0.5051, 0.0003], ["Si", 0.6626, 0.8367, 0.003], ["Si", 0.502, 0.9976, 0.9992], ["Si", 0.6671, 0.3369, 0.0001], ["Si", 0.8328, 0.6638, 0.0003], ["Si", 0.8345, 0.1718, 0.0001], ["C", 0.1616, 0.665, 0.0144], ["C", 0.334, 0.0011, 0.0106], ["C", 0.1628, 0.1656, 0.0116], ["C", 0.3329, 0.5044, 0.0145], ["C", 0.4952, 0.8331, 0.0146], ["C", 0.4944, 0.3323, 0.0106], ["C", 0.6669, 0.6688, 0.0123], ["C", 0.8319, 0.003, 0.0136], ["C", 0.6646, 0.1674, 0.0122], ["C", 0.8298, 0.4993, 0.0153], ["C", 0.0005, 0.8336, 0.0117], ["C", 0.0023, 0.3363, 0.0125], ["Si", 0.1655, 0.6663, 0.0526], ["Si", 0.3337, 0.0007, 0.051], ["Si", 0.1662, 0.1662, 0.0513], ["Si", 0.3332, 0.5008, 0.0526], ["Si", 0.4988, 0.8335, 0.0528], ["Si", 0.4984, 0.3324, 0.051], ["Si", 0.6667, 0.6664, 0.052], ["Si", 0.8337, 0.0012, 0.0523], ["Si", 0.6661, 0.1667, 0.0517], ["Si", 0.8328, 0.4999, 0.0529], ["Si", 0.0004, 0.8332, 0.0514], ["Si", 0.0006, 0.3339, 0.0519], ["C", 0.1667, 0.5, 0.0649], ["C", 0.3333, 0.8333, 0.0649], ["C", 0.1667, 1.0, 0.0649], ["C", 0.3333, 0.3333, 0.0649], ["C", 0.5, 0.6667, 0.0649], ["C", 0.5, 0.1667, 0.0649], ["C", 0.6667, 0.5, 0.0649], ["C", 0.8333, 0.8333, 0.0649], ["C", 0.6667, 1.0, 0.0649], ["C", 0.8333, 0.3333, 0.0649], ["C", 0.0, 0.6667, 0.0649], ["C", 0.0, 0.1667, 0.0649], ["Si", 0.1667, 0.5, 0.104], ["Si", 0.3333, 0.8333, 0.104], ["Si", 0.1667, 1.0, 0.104], ["Si", 0.3333, 0.3333, 0.104], ["Si", 0.5, 0.6667, 0.104], ["Si", 0.5, 0.1667, 0.104], ["Si", 0.6667, 0.5, 0.104], ["Si", 0.8333, 0.8333, 0.104], ["Si", 0.6667, 1.0, 0.104], ["Si", 0.8333, 0.3333, 0.104], ["Si", 0.0, 0.6667, 0.104], ["Si", 0.0, 0.1667, 0.104], ["C", 0.1667, 0.6667, 0.117], ["C", 0.3333, 0.0, 0.117], ["C", 0.1667, 0.1667, 0.117], ["C", 0.3333, 0.5, 0.117], ["C", 0.5, 0.8333, 0.117], ["C", 0.5, 0.3333, 0.117], ["C", 0.6667, 0.6667, 0.117], ["C", 0.8333, 0.0, 0.117], ["C", 0.6667, 0.1667, 0.117], ["C", 0.8333, 0.5, 0.117], ["C", 0.0, 0.8333, 0.117], ["C", 0.0, 0.3333, 0.117], ["Si", 0.1667, 0.6667, 0.156], ["Si", 0.3333, 0.0, 0.156], ["Si", 0.1667, 0.1667, 0.156], ["Si", 0.3333, 0.5, 0.156], ["Si", 0.5, 0.8333, 0.156], ["Si", 0.5, 0.3333, 0.156], ["Si", 0.6667, 0.6667, 0.156], ["Si", 0.8333, 0.0, 0.156], ["Si", 0.6667, 0.1667, 0.156], ["Si", 0.8333, 0.5, 0.156], ["Si", 0.0, 0.8333, 0.156], ["Si", 0.0, 0.3333, 0.156], ["C", 1.0, 0.5, 0.1689], ["C", 0.1667, 0.8333, 0.1689], ["C", 0.0, 0.0, 0.1689], ["C", 0.1667, 0.3333, 0.1689], ["C", 0.3333, 0.6667, 0.1689], ["C", 0.3333, 0.1667, 0.1689], ["C", 0.5, 0.5, 0.1689], ["C", 0.6667, 0.8333, 0.1689], ["C", 0.5, 1.0, 0.1689], ["C", 0.6667, 0.3333, 0.1689], ["C", 0.8333, 0.6667, 0.1689], ["C", 0.8333, 0.1667, 0.1689], ["Si", 1.0, 0.5, 0.208], ["Si", 0.1667, 0.8333, 0.208], ["Si", 0.0, 0.0, 0.208], ["Si", 0.1667, 0.3333, 0.208], ["Si", 0.3333, 0.6667, 0.208], ["Si", 0.3333, 0.1667, 0.208], ["Si", 0.5, 0.5, 0.208], ["Si", 0.6667, 0.8333, 0.208], ["Si", 0.5, 1.0, 0.208], ["Si", 0.6667, 0.3333, 0.208], ["Si", 0.8333, 0.6667, 0.208], ["Si", 0.8333, 0.1667, 0.208], ["C", 0.1667, 0.6667, 0.221], ["C", 0.3333, 0.0, 0.221], ["C", 0.1667, 0.1667, 0.221], ["C", 0.3333, 0.5, 0.221], ["C", 0.5, 0.8333, 0.221], ["C", 0.5, 0.3333, 0.221], ["C", 0.6667, 0.6667, 0.221], ["C", 0.8333, 0.0, 0.221], ["C", 0.6667, 0.1667, 0.221], ["C", 0.8333, 0.5, 0.221], ["C", 0.0, 0.8333, 0.221], ["C", 0.0, 0.3333, 0.221], ["H", 0.1667, 0.6667, 0.2431], ["H", 0.3333, 0.0, 0.2431], ["H", 0.1667, 0.1667, 0.2431], ["H", 0.3333, 0.5, 0.2431], ["H", 0.5, 0.8333, 0.2431], ["H", 0.5, 0.3333, 0.2431], ["H", 0.6667, 0.6667, 0.2431], ["H", 0.8333, 0.0, 0.2431], ["H", 0.6667, 0.1667, 0.2431], ["H", 0.8333, 0.5, 0.2431], ["H", 0.0, 0.8333, 0.2431], ["H", 0.0, 0.3333, 0.2431], ["O", 0.7645, 0.7597, 0.6408], ["B", 0.6607, 0.3313, 0.7201], ["O", 0.7915, 0.1561, 0.8686], ["O", 0.6802, 0.8081, 0.5992], ["O", 0.1212, 0.8907, 0.7288], ["O", 0.9979, 0.0153, 0.8824], ["O", 0.4319, 0.7131, 0.8777], ["B", 0.161, 0.2567, 0.712], ["O", 0.3178, 0.9213, 0.6384], ["B", 0.0427, 0.7707, 0.7135], ["O", 0.9536, 0.442, 0.7444], ["O", 0.8828, 0.2919, 0.9216], ["O", 0.4017, 0.997, 0.7917], ["O", 0.5366, 0.9203, 0.6427], ["O", 0.4256, 0.9625, 0.8839], ["B", 0.5778, 0.8992, 0.9543], ["O", 0.0819, 0.8934, 0.6411], ["O", 0.2411, 0.4662, 0.6391], ["O", 0.5745, 0.0155, 0.843], ["O", 0.6771, 0.654, 0.7091], ["B", 0.5499, 0.6997, 0.8761], ["O", 0.8869, 0.8297, 0.8494], ["O", 0.9597, 0.6361, 0.7234], ["Al", 0.3057, 0.9984, 0.7264], ["O", 0.8604, 0.2121, 0.5982], ["O", 0.0971, 0.2053, 0.6396], ["B", 0.2673, 0.1945, 0.9373], ["O", 0.968, 0.98, 0.9661], ["O", 0.9652, 0.5033, 0.9678], ["O", 0.9777, 0.4427, 0.869], ["O", 0.0564, 0.7831, 0.6847], ["O", 0.3977, 0.7798, 0.8059], ["O", 0.3558, 0.3252, 0.6382], ["O", 0.3266, 0.9102, 0.8371], ["O", 0.8544, 0.9649, 0.7182], ["B", 0.0909, 0.1361, 0.8981], ["O", 0.6918, 0.8897, 0.6725], ["B", 0.6886, 0.2959, 0.6275], ["Al", 0.4093, 0.8167, 0.9027], ["O", 0.5756, 0.861, 0.9261], ["B", 0.9592, 0.5727, 0.7482], ["O", 0.4865, 0.9905, 0.6004], ["O", 0.9939, 0.4757, 0.5985], ["O", 0.6654, 0.316, 0.6922], ["B", 0.8724, 0.1941, 0.9396], ["B", 0.2281, 0.3275, 0.6395], ["O", 0.5778, 0.2385, 0.7833], ["O", 0.1811, 0.8096, 0.9661], ["B", 0.4883, 0.8671, 0.7393], ["O", 0.055, 0.3481, 0.7763], ["B", 0.8341, 0.5002, 0.9643], ["O", 0.5178, 0.9766, 0.9648], ["B", 0.441, 0.1387, 0.7895], ["O", 0.931, 0.9119, 0.6755], ["B", 0.3434, 0.4121, 0.9549], ["O", 0.3484, 0.1971, 0.5984], ["B", 0.3076, 0.2298, 0.7686], ["O", 0.3308, 0.1741, 0.7436], ["B", 0.2473, 0.4978, 0.6118], ["O", 0.3103, 0.3248, 0.7086], ["B", 0.8845, 0.9641, 0.9435], ["O", 0.5882, 0.2244, 0.6473], ["O", 0.2558, 0.3209, 0.7693], ["O", 0.8363, 0.1878, 0.9671], ["O", 0.6495, 0.8499, 0.9698], ["O", 0.544, 0.8601, 0.7648], ["O", 0.6489, 0.0904, 0.6797], ["Al", 0.9249, 0.6769, 0.8043], ["O", 0.1002, 0.3002, 0.7314], ["B", 0.3466, 0.2227, 0.7145], ["B", 0.667, 0.7907, 0.9197], ["O", 0.6282, 0.7142, 0.8529], ["O", 0.0915, 0.2597, 0.8931], ["O", 0.6542, 0.32, 0.601], ["B", 0.1401, 0.3268, 0.7586], ["B", 0.6814, 0.2441, 0.7659], ["O", 0.8067, 0.267, 0.7779], ["B", 0.1885, 0.8852, 0.6266], ["O", 0.3473, 0.3413, 0.9321], ["O", 0.8109, 0.6755, 0.5995], ["B", 0.4991, 0.7758, 0.7877], ["O", 0.2964, 0.1464, 0.9626], ["B", 0.9941, 0.0883, 0.6254], ["O", 0.7741, 0.6952, 0.7998], ["B", 0.7589, 0.8339, 0.847], ["B", 0.0074, 0.928, 0.8636], ["B", 0.4497, 0.9689, 0.8571], ["O", 0.6435, 0.4378, 0.7319], ["O", 0.8314, 0.3433, 0.634], ["O", 0.0979, 0.8116, 0.8157], ["B", 0.0279, 0.8611, 0.667], ["O", 0.1601, 0.8371, 0.5999], ["B", 0.6609, 0.6701, 0.7838], ["B", 0.9378, 0.3531, 0.7659], ["O", 0.6408, 0.6237, 0.757], ["Al", 0.6827, 0.8191, 0.7082], ["O", 0.4717, 0.5119, 0.967], ["O", 0.8855, 0.0778, 0.9306], ["O", 0.0169, 0.0408, 0.6002], ["Al", 0.9395, 0.2805, 0.888], ["O", 0.1841, 0.3711, 0.5958], ["O", 0.3941, 0.9161, 0.7373], ["O", 0.5308, 0.825, 0.7168], ["B", 0.9555, 0.0088, 0.6992], ["O", 0.1401, 0.936, 0.8593], ["O", 0.2704, 0.7568, 0.9257], ["B", 0.7147, 0.0476, 0.8515], ["O", 0.3395, 0.182, 0.792], ["O", 0.6616, 0.2301, 0.7378], ["O", 0.7669, 0.9629, 0.8408], ["B", 0.6326, 0.2081, 0.6738], ["B", 0.2514, 0.7468, 0.9528], ["O", 0.2073, 0.3622, 0.9671], ["O", 0.3149, 0.6799, 0.9681], ["O", 0.862, 0.0171, 0.6376], ["B", 0.3999, 0.3284, 0.6117], ["B", 0.8026, 0.8923, 0.6536], ["O", 0.8921, 0.5408, 0.8307], ["B", 0.7502, 0.7464, 0.6133], ["O", 0.704, 0.3708, 0.9667], ["O", 0.1662, 0.107, 0.9188], ["O", 0.3139, 0.6331, 0.5999], ["B", 0.6573, 0.5747, 0.7318], ["O", 0.9601, 0.6225, 0.7733], ["O", 0.796, 0.8318, 0.9315], ["O", 0.3672, 0.1303, 0.6996], ["O", 0.6137, 0.6875, 0.9006], ["B", 0.3779, 0.892, 0.8095], ["B", 0.1752, 0.8825, 0.8373], ["B", 0.6221, 0.9701, 0.665], ["O", 0.8318, 0.6289, 0.967], ["O", 0.4803, 0.4619, 0.5984], ["B", 0.4456, 0.9457, 0.6271], ["B", 0.9017, 0.3446, 0.6104], ["O", 0.5534, 0.6914, 0.7955], ["B", 0.9332, 0.4898, 0.8497], ["O", 0.0823, 0.1357, 0.6965]]}, "structure_after_r2scan": {"lattice_angstrom": [[9.228, 5.328, 0.0], [-9.228, 5.328, 0.0], [0.0, 0.0, 48.431]], "sites_fractional": [["Si", 0.9998, 0.4977, 0.5647], ["Si", 0.164, 0.8341, 0.5667], ["Si", 0.0023, 0.0081, 0.5675], ["Si", 0.169, 0.3389, 0.5628], ["Si", 0.3305, 0.6608, 0.5661], ["Si", 0.3358, 0.1703, 0.5648], ["Si", 0.4973, 0.4929, 0.5646], ["Si", 0.6676, 0.8278, 0.5663], ["Si", 0.4971, 0.997, 0.5668], ["Si", 0.6639, 0.3302, 0.5662], ["Si", 0.8292, 0.6669, 0.5659], ["Si", 0.837, 0.1721, 0.565], ["C", 0.1661, 0.6676, 0.5537], ["C", 0.3319, 0.9997, 0.5536], ["C", 0.1676, 0.1689, 0.5527], ["C", 0.3367, 0.502, 0.5512], ["C", 0.4993, 0.8305, 0.5547], ["C", 0.5023, 0.3317, 0.5515], ["C", 0.6631, 0.6622, 0.5521], ["C", 0.8326, 0.001, 0.5541], ["C", 0.665, 0.1642, 0.5535], ["C", 0.8322, 0.4999, 0.5538], ["C", 0.9985, 0.8365, 0.5542], ["C", 0.0008, 0.3344, 0.5507], ["Si", 0.1665, 0.6668, 0.5142], ["Si", 0.333, 1.0, 0.5142], ["Si", 0.1665, 0.1665, 0.5138], ["Si", 0.3345, 0.5009, 0.5131], ["Si", 0.4999, 0.8324, 0.5146], ["Si", 0.5008, 0.3331, 0.5133], ["Si", 0.6655, 0.6654, 0.5137], ["Si", 0.8333, 0.0001, 0.5144], ["Si", 0.6659, 0.166, 0.5142], ["Si", 0.8326, 0.4999, 0.5142], ["Si", 0.9997, 0.8343, 0.5146], ["Si", 1.0, 0.3334, 0.5129], ["C", 0.1667, 0.5, 0.501], ["C", 0.3333, 0.8333, 0.501], ["C", 0.1667, 1.0, 0.501], ["C", 0.3333, 0.3333, 0.501], ["C", 0.5, 0.6667, 0.501], ["C", 0.5, 0.1667, 0.501], ["C", 0.6667, 0.5, 0.501], ["C", 0.8333, 0.8333, 0.501], ["C", 0.6667, 1.0, 0.501], ["C", 0.8333, 0.3333, 0.501], ["C", 0.0, 0.6667, 0.501], ["C", 0.0, 0.1667, 0.501], ["Si", 0.1667, 0.5, 0.4619], ["Si", 0.3333, 0.8333, 0.4619], ["Si", 0.1667, 1.0, 0.4619], ["Si", 0.3333, 0.3333, 0.4619], ["Si", 0.5, 0.6667, 0.4619], ["Si", 0.5, 0.1667, 0.4619], ["Si", 0.6667, 0.5, 0.4619], ["Si", 0.8333, 0.8333, 0.4619], ["Si", 0.6667, 1.0, 0.4619], ["Si", 0.8333, 0.3333, 0.4619], ["Si", 0.0, 0.6667, 0.4619], ["Si", 0.0, 0.1667, 0.4619], ["C", 0.1667, 0.6667, 0.4488], ["C", 0.3333, 0.0, 0.4488], ["C", 0.1667, 0.1667, 0.4488], ["C", 0.3333, 0.5, 0.4488], ["C", 0.5, 0.8333, 0.4488], ["C", 0.5, 0.3333, 0.4488], ["C", 0.6667, 0.6667, 0.4488], ["C", 0.8333, 0.0, 0.4488], ["C", 0.6667, 0.1667, 0.4488], ["C", 0.8333, 0.5, 0.4488], ["C", 0.0, 0.8333, 0.4488], ["C", 0.0, 0.3333, 0.4488], ["Si", 0.1667, 0.6667, 0.4099], ["Si", 0.3333, 0.0, 0.4099], ["Si", 0.1667, 0.1667, 0.4099], ["Si", 0.3333, 0.5, 0.4099], ["Si", 0.5, 0.8333, 0.4099], ["Si", 0.5, 0.3333, 0.4099], ["Si", 0.6667, 0.6667, 0.4099], ["Si", 0.8333, 0.0, 0.4099], ["Si", 0.6667, 0.1667, 0.4099], ["Si", 0.8333, 0.5, 0.4099], ["Si", 0.0, 0.8333, 0.4099], ["Si", 0.0, 0.3333, 0.4099], ["C", 1.0, 0.5, 0.397], ["C", 0.1667, 0.8333, 0.397], ["C", 0.0, 0.0, 0.397], ["C", 0.1667, 0.3333, 0.397], ["C", 0.3333, 0.6667, 0.397], ["C", 0.3333, 0.1667, 0.397], ["C", 0.5, 0.5, 0.397], ["C", 0.6667, 0.8333, 0.397], ["C", 0.5, 1.0, 0.397], ["C", 0.6667, 0.3333, 0.397], ["C", 0.8333, 0.6667, 0.397], ["C", 0.8333, 0.1667, 0.397], ["Si", 1.0, 0.5, 0.3579], ["Si", 0.1667, 0.8333, 0.3579], ["Si", 0.0, 0.0, 0.3579], ["Si", 0.1667, 0.3333, 0.3579], ["Si", 0.3333, 0.6667, 0.3579], ["Si", 0.3333, 0.1667, 0.3579], ["Si", 0.5, 0.5, 0.3579], ["Si", 0.6667, 0.8333, 0.3579], ["Si", 0.5, 1.0, 0.3579], ["Si", 0.6667, 0.3333, 0.3579], ["Si", 0.8333, 0.6667, 0.3579], ["Si", 0.8333, 0.1667, 0.3579], ["C", 0.1667, 0.6667, 0.3449], ["C", 0.3333, 0.0, 0.3449], ["C", 0.1667, 0.1667, 0.3449], ["C", 0.3333, 0.5, 0.3449], ["C", 0.5, 0.8333, 0.3449], ["C", 0.5, 0.3333, 0.3449], ["C", 0.6667, 0.6667, 0.3449], ["C", 0.8333, 0.0, 0.3449], ["C", 0.6667, 0.1667, 0.3449], ["C", 0.8333, 0.5, 0.3449], ["C", 0.0, 0.8333, 0.3449], ["C", 0.0, 0.3333, 0.3449], ["H", 0.1667, 0.6667, 0.3228], ["H", 0.3333, 0.0, 0.3228], ["H", 0.1667, 0.1667, 0.3228], ["H", 0.3333, 0.5, 0.3228], ["H", 0.5, 0.8333, 0.3228], ["H", 0.5, 0.3333, 0.3228], ["H", 0.6667, 0.6667, 0.3228], ["H", 0.8333, 0.0, 0.3228], ["H", 0.6667, 0.1667, 0.3228], ["H", 0.8333, 0.5, 0.3228], ["H", 0.0, 0.8333, 0.3228], ["H", 0.0, 0.3333, 0.3228], ["Si", 0.9969, 0.5005, 0.0013], ["Si", 0.169, 0.8284, 0.999], ["Si", 0.9956, 0.9967, 0.9995], ["Si", 0.1733, 0.3385, 0.0004], ["Si", 0.3289, 0.6666, 0.0019], ["Si", 0.3287, 0.1629, 0.9973], ["Si", 0.4977, 0.5041, 0.0005], ["Si", 0.6649, 0.8359, 0.0032], ["Si", 0.5039, 0.9964, 0.9991], ["Si", 0.6685, 0.3363, 1.0], ["Si", 0.8341, 0.6638, 0.0004], ["Si", 0.8376, 0.1715, 0.9993], ["C", 0.1632, 0.6645, 0.0143], ["C", 0.336, 1.0, 0.0107], ["C", 0.1649, 0.1649, 0.0118], ["C", 0.3341, 0.5033, 0.0145], ["C", 0.4971, 0.8322, 0.0146], ["C", 0.4971, 0.3324, 0.011], ["C", 0.6682, 0.6681, 0.0125], ["C", 0.8342, 0.003, 0.0134], ["C", 0.6671, 0.1669, 0.0116], ["C", 0.8313, 0.4989, 0.0153], ["C", 0.0023, 0.8329, 0.0117], ["C", 0.0038, 0.3357, 0.0123], ["Si", 0.1655, 0.666, 0.0525], ["Si", 0.3341, 0.0002, 0.051], ["Si", 0.1663, 0.1661, 0.0513], ["Si", 0.3332, 0.5007, 0.0526], ["Si", 0.4989, 0.8332, 0.0527], ["Si", 0.4991, 0.3326, 0.0512], ["Si", 0.6669, 0.6663, 0.052], ["Si", 0.8341, 0.0013, 0.0521], ["Si", 0.6665, 0.1665, 0.0514], ["Si", 0.833, 0.4998, 0.0529], ["Si", 0.0008, 0.8329, 0.0514], ["Si", 0.0009, 0.3338, 0.0518], ["C", 0.1667, 0.5, 0.0649], ["C", 0.3333, 0.8333, 0.0649], ["C", 0.1667, 1.0, 0.0649], ["C", 0.3333, 0.3333, 0.0649], ["C", 0.5, 0.6667, 0.0649], ["C", 0.5, 0.1667, 0.0649], ["C", 0.6667, 0.5, 0.0649], ["C", 0.8333, 0.8333, 0.0649], ["C", 0.6667, 1.0, 0.0649], ["C", 0.8333, 0.3333, 0.0649], ["C", 0.0, 0.6667, 0.0649], ["C", 0.0, 0.1667, 0.0649], ["Si", 0.1667, 0.5, 0.104], ["Si", 0.3333, 0.8333, 0.104], ["Si", 0.1667, 1.0, 0.104], ["Si", 0.3333, 0.3333, 0.104], ["Si", 0.5, 0.6667, 0.104], ["Si", 0.5, 0.1667, 0.104], ["Si", 0.6667, 0.5, 0.104], ["Si", 0.8333, 0.8333, 0.104], ["Si", 0.6667, 1.0, 0.104], ["Si", 0.8333, 0.3333, 0.104], ["Si", 0.0, 0.6667, 0.104], ["Si", 0.0, 0.1667, 0.104], ["C", 0.1667, 0.6667, 0.117], ["C", 0.3333, 0.0, 0.117], ["C", 0.1667, 0.1667, 0.117], ["C", 0.3333, 0.5, 0.117], ["C", 0.5, 0.8333, 0.117], ["C", 0.5, 0.3333, 0.117], ["C", 0.6667, 0.6667, 0.117], ["C", 0.8333, 0.0, 0.117], ["C", 0.6667, 0.1667, 0.117], ["C", 0.8333, 0.5, 0.117], ["C", 0.0, 0.8333, 0.117], ["C", 0.0, 0.3333, 0.117], ["Si", 0.1667, 0.6667, 0.156], ["Si", 0.3333, 0.0, 0.156], ["Si", 0.1667, 0.1667, 0.156], ["Si", 0.3333, 0.5, 0.156], ["Si", 0.5, 0.8333, 0.156], ["Si", 0.5, 0.3333, 0.156], ["Si", 0.6667, 0.6667, 0.156], ["Si", 0.8333, 0.0, 0.156], ["Si", 0.6667, 0.1667, 0.156], ["Si", 0.8333, 0.5, 0.156], ["Si", 0.0, 0.8333, 0.156], ["Si", 0.0, 0.3333, 0.156], ["C", 1.0, 0.5, 0.1689], ["C", 0.1667, 0.8333, 0.1689], ["C", 0.0, 0.0, 0.1689], ["C", 0.1667, 0.3333, 0.1689], ["C", 0.3333, 0.6667, 0.1689], ["C", 0.3333, 0.1667, 0.1689], ["C", 0.5, 0.5, 0.1689], ["C", 0.6667, 0.8333, 0.1689], ["C", 0.5, 1.0, 0.1689], ["C", 0.6667, 0.3333, 0.1689], ["C", 0.8333, 0.6667, 0.1689], ["C", 0.8333, 0.1667, 0.1689], ["Si", 1.0, 0.5, 0.208], ["Si", 0.1667, 0.8333, 0.208], ["Si", 0.0, 0.0, 0.208], ["Si", 0.1667, 0.3333, 0.208], ["Si", 0.3333, 0.6667, 0.208], ["Si", 0.3333, 0.1667, 0.208], ["Si", 0.5, 0.5, 0.208], ["Si", 0.6667, 0.8333, 0.208], ["Si", 0.5, 1.0, 0.208], ["Si", 0.6667, 0.3333, 0.208], ["Si", 0.8333, 0.6667, 0.208], ["Si", 0.8333, 0.1667, 0.208], ["C", 0.1667, 0.6667, 0.221], ["C", 0.3333, 0.0, 0.221], ["C", 0.1667, 0.1667, 0.221], ["C", 0.3333, 0.5, 0.221], ["C", 0.5, 0.8333, 0.221], ["C", 0.5, 0.3333, 0.221], ["C", 0.6667, 0.6667, 0.221], ["C", 0.8333, 0.0, 0.221], ["C", 0.6667, 0.1667, 0.221], ["C", 0.8333, 0.5, 0.221], ["C", 0.0, 0.8333, 0.221], ["C", 0.0, 0.3333, 0.221], ["H", 0.1667, 0.6667, 0.2431], ["H", 0.3333, 0.0, 0.2431], ["H", 0.1667, 0.1667, 0.2431], ["H", 0.3333, 0.5, 0.2431], ["H", 0.5, 0.8333, 0.2431], ["H", 0.5, 0.3333, 0.2431], ["H", 0.6667, 0.6667, 0.2431], ["H", 0.8333, 0.0, 0.2431], ["H", 0.6667, 0.1667, 0.2431], ["H", 0.8333, 0.5, 0.2431], ["H", 0.0, 0.8333, 0.2431], ["H", 0.0, 0.3333, 0.2431], ["O", 0.7635, 0.7519, 0.6409], ["B", 0.6819, 0.353, 0.7137], ["O", 0.8157, 0.1436, 0.8711], ["O", 0.6813, 0.8062, 0.5995], ["O", 0.1392, 0.8428, 0.7152], ["O", 0.0353, 0.9968, 0.8818], ["O", 0.4379, 0.6925, 0.879], ["B", 0.1673, 0.2069, 0.7203], ["O", 0.317, 0.909, 0.6382], ["B", 0.045, 0.7103, 0.7052], ["O", 0.0313, 0.4448, 0.7534], ["O", 0.9244, 0.3032, 0.9211], ["O", 0.5216, 0.0223, 0.7965], ["O", 0.5368, 0.9108, 0.6417], ["O", 0.4334, 0.9443, 0.8842], ["B", 0.5804, 0.8954, 0.9545], ["O", 0.0828, 0.8796, 0.6431], ["O", 0.2389, 0.4639, 0.639], ["O", 0.6009, 0.9843, 0.847], ["O", 0.6579, 0.6712, 0.7184], ["B", 0.5572, 0.68, 0.8789], ["O", 0.904, 0.7945, 0.8535], ["O", 0.0072, 0.584, 0.7186], ["Al", 0.3023, 0.9441, 0.7305], ["O", 0.859, 0.2098, 0.5983], ["O", 0.0944, 0.2029, 0.6402], ["B", 0.2832, 0.1921, 0.9378], ["O", 0.9748, 0.9792, 0.9662], ["O", 0.9662, 0.5036, 0.9678], ["O", 0.018, 0.4256, 0.8653], ["O", 0.9868, 0.7047, 0.6794], ["O", 0.443, 0.7737, 0.8067], ["O", 0.3525, 0.3218, 0.6381], ["O", 0.3648, 0.9062, 0.8354], ["O", 0.8574, 0.9688, 0.7175], ["B", 0.1212, 0.1202, 0.897], ["O", 0.6858, 0.8778, 0.673], ["B", 0.6831, 0.2883, 0.6259], ["Al", 0.4103, 0.7969, 0.9033], ["O", 0.5778, 0.8521, 0.9266], ["B", 0.0107, 0.5592, 0.7465], ["O", 0.487, 0.9895, 0.6002], ["O", 0.9928, 0.4738, 0.5984], ["O", 0.6751, 0.3154, 0.6867], ["B", 0.8945, 0.1986, 0.9392], ["B", 0.2255, 0.3253, 0.6398], ["O", 0.5749, 0.2279, 0.7698], ["O", 0.1855, 0.8086, 0.9659], ["B", 0.4822, 0.8418, 0.7433], ["O", 0.0306, 0.2746, 0.7842], ["B", 0.8352, 0.5005, 0.9643], ["O", 0.5205, 0.973, 0.9646], ["B", 0.4895, 0.1242, 0.7881], ["O", 0.9264, 0.894, 0.6766], ["B", 0.3454, 0.409, 0.9551], ["O", 0.3477, 0.1953, 0.5984], ["B", 0.2833, 0.1421, 0.777], ["O", 0.2803, 0.0863, 0.7504], ["B", 0.2454, 0.4958, 0.6117], ["O", 0.3183, 0.2793, 0.7197], ["B", 0.893, 0.9632, 0.9434], ["O", 0.5803, 0.2039, 0.6444], ["O", 0.2107, 0.2112, 0.7832], ["O", 0.8452, 0.1872, 0.9661], ["O", 0.6542, 0.8484, 0.9699], ["O", 0.5509, 0.7969, 0.762], ["O", 0.6562, 0.086, 0.6775], ["Al", 0.9717, 0.6672, 0.8], ["O", 0.0953, 0.2259, 0.7412], ["B", 0.3522, 0.1755, 0.7248], ["B", 0.669, 0.7809, 0.9216], ["O", 0.6446, 0.6951, 0.857], ["O", 0.118, 0.2416, 0.8915], ["O", 0.6515, 0.3182, 0.5999], ["B", 0.1146, 0.2387, 0.7692], ["B", 0.7118, 0.2715, 0.76], ["O", 0.8143, 0.2781, 0.7777], ["B", 0.1865, 0.8737, 0.627], ["O", 0.3507, 0.3381, 0.9324], ["O", 0.8097, 0.6716, 0.5994], ["B", 0.531, 0.7496, 0.7884], ["O", 0.3105, 0.1492, 0.9635], ["B", 0.9923, 0.0835, 0.6264], ["O", 0.8158, 0.6782, 0.8011], ["B", 0.7814, 0.809, 0.852], ["B", 0.0341, 0.9008, 0.8639], ["B", 0.4726, 0.9514, 0.8584], ["O", 0.6306, 0.4409, 0.7206], ["O", 0.8256, 0.3411, 0.6333], ["O", 0.14, 0.8101, 0.8112], ["B", 0.0036, 0.8235, 0.6662], ["O", 0.156, 0.833, 0.6001], ["B", 0.6967, 0.6451, 0.7863], ["B", 0.9583, 0.3348, 0.7712], ["O", 0.6646, 0.5682, 0.7621], ["Al", 0.678, 0.8352, 0.7104], ["O", 0.4737, 0.5092, 0.9671], ["O", 0.8995, 0.0776, 0.93], ["O", 0.0131, 0.0365, 0.6009], ["Al", 0.9724, 0.2716, 0.8878], ["O", 0.1821, 0.3688, 0.5959], ["O", 0.3715, 0.863, 0.7507], ["O", 0.5343, 0.8633, 0.7174], ["B", 0.9605, 0.993, 0.6999], ["O", 0.1652, 0.9094, 0.8569], ["O", 0.2691, 0.7451, 0.9255], ["B", 0.7434, 0.0267, 0.8558], ["O", 0.3639, 0.1214, 0.7963], ["O", 0.7416, 0.303, 0.7329], ["O", 0.8014, 0.9439, 0.8469], ["B", 0.6363, 0.1997, 0.6706], ["B", 0.2527, 0.7421, 0.9528], ["O", 0.2092, 0.3588, 0.9671], ["O", 0.3169, 0.6766, 0.9682], ["O", 0.8628, 0.0098, 0.6397], ["B", 0.3983, 0.3263, 0.6116], ["B", 0.7998, 0.8816, 0.6547], ["O", 0.958, 0.5267, 0.8238], ["B", 0.7491, 0.7418, 0.6132], ["O", 0.7053, 0.3706, 0.9666], ["O", 0.1933, 0.0964, 0.9189], ["O", 0.312, 0.6311, 0.5999], ["B", 0.6518, 0.5648, 0.7339], ["O", 0.9953, 0.6381, 0.766], ["O", 0.8024, 0.8308, 0.9318], ["O", 0.408, 0.1075, 0.7112], ["O", 0.6124, 0.6681, 0.9046], ["B", 0.4465, 0.8985, 0.8111], ["B", 0.2104, 0.8719, 0.8341], ["B", 0.623, 0.962, 0.6638], ["O", 0.8325, 0.6287, 0.9671], ["O", 0.4783, 0.46, 0.5984], ["B", 0.4464, 0.9398, 0.6265], ["B", 0.8997, 0.343, 0.6103], ["O", 0.5983, 0.6803, 0.7979], ["B", 0.9864, 0.4744, 0.8445], ["O", 0.0996, 0.1068, 0.6999]]}, "definitions": "The barrier for holes is the channel's valence edge less the insulator's, and that for electrons is the insulator's conduction edge less the channel's. By our own rule, the glass's valence edge passes over one filled level for every 20 anions, which in oxides usually puts it 0.2 to 0.7 eV under the highest, and with nitrogen can put it further. Its conduction edge passes over up to as many empty levels that are spread over fewer than ten atoms.", "run_times": ["r²SCAN and HSE06 on the channel's crystal (8 atoms): 8 s on 16 vCPUs (Intel Xeon).", "melt, quench and vibrations of the glass with PET-MAD, 6 runs (130 atoms): 1,109 to 1,446 s each on 4 vCPUs (Intel Xeon).", "r²SCAN relaxation of the glass in the DFT code, 6 runs (130 atoms): 233 to 2,054 s each on 16 vCPUs (AMD EPYC, Intel Xeon).", "levels of the glass in the DFT code, once with HSE06 and twice with dielectric-dependent PBE0, 6 runs (130 atoms): 219 to 491 s each on 16 vCPUs (AMD EPYC, Intel Xeon).", "melt and quench of the insulator on the channel with PET-MAD, 10 runs (305 atoms): 777 to 4,238 s each on 16 vCPUs (AMD EPYC, Intel Xeon).", "r²SCAN relaxation of the stack in the DFT code, 10 runs (401 atoms): 244 to 392 s each on 16 vCPUs (AMD EPYC, Intel Xeon)."]}